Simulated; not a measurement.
{"formula": "BaBi2B4O10", "space_group": "P2_1/c", "property": "point defect", "of": {"defect": "B vacancy", "site": ["B", "4e", 0.1971, 0.1292, 0.659]}, "method": {"name": "HSE06 supercell at one k-point, with the atoms held where r²SCAN left them after a search in PBEsol, and corrected for its size", "program": "VASP 6.6.1, with our DFT code for the band gap and the permittivities, and pydefect 0.10.1 for the correction"}, "notes": ["At a charge of −1 or above, the vacancy's holes can bond the anions around it in many ways. So further starting structures brought those anions together, or moved one towards the empty site. The most promising new structures, if any, were also relaxed in r²SCAN, and count where it finds them clearly lower. A still lower one isn't ruled out.", "Only the nearest neighbours are listed, so longer bonds may be left out.", "The remaining notes are on the crystal's structure and ground state.", "With spin–orbit coupling a gap in r²SCAN is usually too narrow, so it needn't be nearer the real one than the gap without."], "caution": "Some of these results are doubtful; see the notes after them.", "values": {"host_band_gap_eV": 4.7, "stable_charges": [3, 1, -1, -3], "further_charges_may_be_stable": true, "transition_levels": [{"charges": "+3/+1", "above_valence_band_eV": 0.47, "below_conduction_band_eV": 4.23}, {"charges": "+1/-1", "above_valence_band_eV": 1.12, "below_conduction_band_eV": 3.58}, {"charges": "-1/-3", "above_valence_band_eV": 2.28, "below_conduction_band_eV": 2.42}]}, "structure": {"cell": {"a": 10.173, "b": 6.392, "c": 12.491, "beta": 102.99}, "sites": [["Ba", "4e", 0.1276, 0.0936, 0.3765], ["Bi", "4e", 0.273, 0.6493, 0.6283], ["Bi", "4e", 0.4834, 0.178, 0.6169], ["B", "4e", 0.0063, 0.1094, 0.1048], ["B", "4e", 0.1971, 0.1292, 0.659], ["B", "4e", 0.2166, 0.5842, 0.3276], ["B", "4e", 0.3879, 0.2049, 0.8297], ["O", "4e", 0.0556, 0.5818, 0.6374], ["O", "4e", 0.0889, 0.2353, 0.5766], ["O", "4e", 0.1264, 0.6641, 0.3996], ["O", "4e", 0.1323, 0.0083, 0.73], ["O", "4e", 0.2733, 0.5024, 0.0966], ["O", "4e", 0.2874, 0.7272, 0.7982], ["O", "4e", 0.2889, 0.2124, 0.2257], ["O", "4e", 0.313, 0.0653, 0.8885], ["O", "4e", 0.4385, 0.124, 0.4054], ["O", "4e", 0.4959, 0.0965, 0.7901]], "relaxed_in": "r²SCAN", "starting_structure": "a calculated one from the Materials Project"}, "ground_state": {"method": "r²SCAN", "program": "our DFT code", "energy_above_hull_meV_per_atom": 0, "magnetic_order": "none"}, "notes_on_the_results": {"notes": ["Charges from +3 to −3 were calculated, in a supercell of 136 atoms whose images lie 12.0 Å apart. There, at one mean-value k-point, away from Γ, VASP relaxed 56 defect structures with PBEsol, and then, with r²SCAN, the best at each charge that the defect held. A relaxation stops, often at its first step in the second functional, once it is predicted to gain under 4 meV more in the first or 8 meV in the second, and that gain is counted. One that runs out of steps may have up to 50 meV left. The size correction (after Kumagai and Oba) uses a static permittivity of 11.1 to 16.0 by axis. Of three sites it is on the one that is lowest at a charge of −3, by 0.27 and 0.94 eV in PBEsol. Its other charges were started only there, and on another site its levels may differ. Of the four sites that B has, only three were calculated.", "VASP then ran HSE06 on seven of the defect's structures and on the perfect cell, with the atoms held. Those are the states that were stable in r²SCAN or might become so, and the hybrid hasn't tested any other charge. The valence-band top is the perfect cell's highest level, moved by r²SCAN's step from its k-point to the true top, and the gap of 4.7 eV is HSE06's by our DFT code. These values leave out spin–orbit coupling, which narrows the ground state's gap by 0.41 eV.", "A hybrid can put a charge's structures and spins in another order than r²SCAN does, and tends to favour bonds between anions. So any other one that r²SCAN had relaxed was to be repeated too, if by r²SCAN's differences of energy it would come within 0.2 eV of being stable in HSE06, or within 0.8 eV where it has more such bonds than r²SCAN's choice. That added one run, at a charge of −1. For the charge of −1, another structure lies 0.06 eV below the first one that HSE06 ran, and takes its place. r²SCAN had put it about as low as its own choice.", "As the Fermi level rises through the gap, the defect's charge goes from +3 to +1, then −1, then −3. (+3/+1) lies 0.47 eV above the valence-band top and 4.23 eV below the conduction-band bottom. It takes more than one electron at once, but there the charge +2 lies 0.09 eV higher, so near that a negative U isn't shown. (+1/−1) lies 1.12 eV above the valence-band top and 3.58 eV below the conduction-band bottom. It takes more than one electron at once (negative U), and there the charge 0 lies 0.15 eV higher. (−1/−3) lies 2.28 eV above the valence-band top and 2.42 eV below the conduction-band bottom. It takes more than one electron at once (negative U), and there the charge −2 lies 0.29 eV higher.", "Counting from the valence-band top, the study from r²SCAN's energies, in the same gap, has (+3/+2) at 0.23 eV; (+2/+1) at 0.61 eV; (+1/−1) at 1.13 eV; (−1/−3) at 2.15 eV.", "At a charge of −3, its 4 nearest O (at first 1.44 to 1.50 Å away) move by 0.2 to 0.7 Å outwards. At a charge of −1, one O atom nearby moves 1.4 Å away from the site, and then has 2 B at 1.37 to 1.56 Å, and two O have formed a bond of 1.49 Å. At a charge of +1, one O atom nearby moves 1.2 Å, into the empty site, and then has 2 O at 1.44 Å, while one other O atom moves 0.8 Å away from the site. At a charge of +3, one O atom nearby moves 1.6 Å, into the empty site, and then has 2 O at 1.39 to 1.45 Å, while one other O atom moves 1.1 Å towards the site, and 4 atoms have between them formed 3 O–O bonds of 1.39 to 1.45 Å.", "At a charge of 0, HSE06 leaves a force of 1.1 eV/Å, net of any in the perfect cell, on an atom of a localised state that misses being stable by 0.15 eV, so that state might gain up to some tenths of an eV by relaxing.", "In the study in r²SCAN, the last hole at a charge of +3 is bound hardly more deeply, if at all, than one that traps itself in the perfect crystal, which gains 0.51 eV with its self-interaction avoided. So it may belong or pass to the host, and that charge may not be stable. In such a compound of Bi, HSE06's gap may be too wide as well as too narrow, and the levels' depths err with it.", "The remaining notes are on the crystal's structure and ground state.", "The ground state's band edges weren't searched for again with spin–orbit coupling, so its gap with that may be too wide.", "Without spin–orbit coupling, a wide gap in r²SCAN of an oxide of Bi is typically within about 10% of the measured edge of absorption."], "on_the_method": {"known_error": "This sort of defect wasn't checked systematically, but donors' levels deeper than 0.1 eV were 0.3 eV from measured ones on average, and anion vacancies' 0.5 eV."}}, "run_times": {"this_property": ["Our DFT code, r²SCAN single point (68 atoms, 18 k-points): 20 s on 16 vCPUs (AMD EPYC).", "Our DFT code, HSE06 single point with band energies (68 atoms, 12 k-points, bands at 2 k-points): 6.1 min on 32 vCPUs (AMD EPYC).", "Our DFT code, r²SCAN single point with band energies (68 atoms, 30 k-points, bands at 4 k-points): 18 s on 16 vCPUs (AMD EPYC).", "Our DFT code, r²SCAN DFPT Γ-point phonons, permittivity and Born charges with their ground state (68 atoms, 18 k-points, further k-points of its own for the field's response): 7.0 min on 16 vCPUs (AMD EPYC).", "pydefect, finite-size charge corrections, 75 runs: 2 to 6 s each on 4 vCPUs, summing to 3.2 min.", "Its runs, timed or not, include those on the perfect crystal, and the semilocal search for the defect's structures."]}}